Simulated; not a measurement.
{"formula": "Ba2Pd3PtAs4", "space_group": "P-4m2", "property": "band gap", "method": {"name": "HSE06, without phonons or spin–orbit coupling", "program": "dft", "known_error": "In our tests HSE06 closed several narrow gaps, of up to 0.3 eV, and an optical one of 0.75 eV. A zero can also be false where the real crystal has a lower symmetry."}, "values": {"band_gap_eV": 0.0, "band_gap_with_spin_orbit_eV": null}, "structure": {"cell": {"a": 4.562, "c": 10.177}, "sites": [["Ba", "2g", 0, 0.5, 0.2526], ["Pd", "1a", 0, 0, 0], ["Pd", "2g", 0, 0.5, 0.6156], ["Pt", "1b", 0.5, 0.5, 0], ["As", "1c", 0.5, 0.5, 0.5], ["As", "1d", 0, 0, 0.5], ["As", "2g", 0, 0.5, 0.8783]], "relaxed_in": "r²SCAN", "starting_structure": "a calculated one from the Alexandria database"}, "ground_state": {"method": "r²SCAN", "program": "dft", "energy_above_hull_meV_per_atom": 48, "band_gap_eV": 0.0, "band_gap_with_spin_orbit_eV": 0.0, "magnetic_order": "none"}, "notes_on_the_results": {"notes": ["HSE06 with spin–orbit coupling wasn't run, since so plain a metal would have no gap with it either."]}, "run_times": {"this_property": ["HSE06 single point with band energies (10 atoms, 72 k-points, bands at 3 k-points): 24 s on 16 vCPUs (AMD EPYC)."]}}